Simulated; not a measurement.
{"molecule": "ClO", "what": "The cross section and rate for the ionisation of chlorine monoxide by electrons, with its polarisability, in the gas", "formula": "ClO", "about": "Each species is calculated as one molecule in vacuum, in its lowest form found. Molecules are chosen to fill series, and some have never been made.", "series": ["The ions of MCl, in the gas", "The ions of OX, in the gas"], "method": {"structure": "The lowest form found of the neutral, a doublet, from starts that the learned potential OrbMol-v2 proposed. It was relaxed in ωB97X-D3(BJ), in PySCF.", "cross_section": "The binary-encounter-Bethe (BEB) model of Kim and Rudd (Phys. Rev. A 50, 3954), a formula with no fitted constant, on the binding and kinetic energies of Hartree–Fock orbitals from PySCF 2.15.1. Those are in def2-TZVP. The level with the largest share (91%) of the orbital that ωB97X-D3(BJ)'s ion lacks is moved to ωB97M-V's vertical ionisation energy, as is any that lies above that, and the others keep Hartree–Fock's energies, which are often too deep. The rates depend strongly on those levels, so they're rougher than the peak. It's the total over all the ions that a collision gives, but leaves out excitation followed by autoionisation. Orbitals of like energies are listed together. Atoms beyond Ne have that basis uncontracted, and SBKJC core potentials, after Huo and Kim (Chem. Phys. Lett. 319, 576). Ionisation from those cores is left out.", "on_G₀W₀'s_levels": "The same sum, on ωB97X-D3(BJ)'s orbitals in that basis, with their binding energies from PySCF's G₀W₀ (density-fitted, by analytic continuation), and with no level moved. Each estimates a band of the photoelectron spectrum, without spin–orbit coupling, though beyond about 20 eV a real band often breaks up into satellites. Levels that DFT puts deeper than 40 eV only keep DFT's energies, and are marked so. A level's make-up is Löwdin's, in the free atoms' orbitals. Each spin has levels of its own, which only roughly stand for the ion's multiplets.", "dipole_and_polarisability": "ωB97M-V without its VV10 term, in PySCF, with all electrons in x2c-TZVPPall and diffuse functions. The polarisability is the electronic part alone, from the dipole in small static fields."}, "checks_against_measurements": ["On 13 measured peak cross sections of main-group molecules (etchants, CO2 and halides of Si, Ga, Ge and Sn), BEB on Hartree–Fock's levels is off by a mean of 1.54 Å² (20.6%), and it misses the limits that were set beforehand (20% in values, 50% in their differences, and 85% of those with the right sign). Its mean signed error is -9.8%, and its largest is 3.71 Å². Its differences between related molecules are 38% off, and 10 of the 11 that are clearly not zero have the right sign. On those 13, BEB on G₀W₀'s levels is off by 22.7%, and misses the limits too. On 7 more (alcohols, oxides of nitrogen and C2H2), which are too few to judge, the two are off by 12.5% and 20.6%, or 16.1% and 19.5% with a rough value for SiMe4.", "The rates, and the cross sections away from the peak, aren't checked.", "On 240 measured photoelectron bands up to 20 eV, of 50 small closed-shell molecules with no metal (matched in order), G₀W₀ is off by a mean of 0.24 eV (1.6%) and at most 1.0 eV, which passes the limit of 3% that was set beforehand. On 58 measured first bands of closed shells, many with heavy atoms, G₀W₀ is off by a mean of 0.15 eV (1.3%) and at most 0.5 eV, which passes the limit of 3% that was set beforehand. Radicals' aren't checked.", "On 16 measured polarisabilities (of hydrides, halides, three metallocenes and OsO4), ωB97M-V is off by a mean of 0.31 Å³ (3.6%), which passes the limit of 6% that was set beforehand, as do its trends. It had no case like this one, so this counts as unchecked."], "vertical_ionisation_energy_eV": {"ωB97M-V": 10.99, "PBE0-D3(BJ)": 10.96, "r²SCAN-D4": 10.79, "B2GP-PLYP-D3(BJ)": 10.9, "CCSD(T)": 10.92}, "Hartree–Fock_orbitals_[binding_eV,kinetic_eV,electrons]": [[11.8, 43.7, 1, "moved to the ionisation energy"], [12.3, 40.3, 1], [13.3, 35.7, 1], [14.3, 24.9, 1], [17.3, 47.5, 2], [18.2, 51.6, 2], [20.2, 60.4, 1], [27.3, 42.4, 1], [28.9, 35.0, 1], [37.5, 52.4, 1], [40.4, 66.8, 1], [562.6, 794.7, 2]], "BEB_cross_section_Å²": {"12 eV": 0.0436, "15 eV": 0.348, "20 eV": 1.11, "30 eV": 2.46, "50 eV": 3.75, "70 eV": 4.14, "100 eV": 4.17, "200 eV": 3.47, "500 eV": 2.11, "1000 eV": 1.29}, "its_peak": {"eV": 86, "Å²": 4.2}, "BEB_rate_coefficient_for_Maxwellian_electrons_m³_per_s": {"kT = 2 eV": {"value": 4.8e-17, "with_the_methods'_highest_and_lowest_ionisation_energies": [4.8e-17, 5.2e-17]}, "kT = 3 eV": {"value": 5e-16, "with_the_methods'_highest_and_lowest_ionisation_energies": [5e-16, 5.2e-16]}, "kT = 5 eV": {"value": 4e-15, "with_the_methods'_highest_and_lowest_ionisation_energies": [4e-15, 4e-15]}, "kT = 10 eV": {"value": 2.4e-14, "with_the_methods'_highest_and_lowest_ionisation_energies": [2.4e-14, 2.4e-14]}}, "on_G₀W₀'s_levels": {"G₀W₀_levels_[binding_eV,kinetic_eV,electrons,make-up]": [[11.0, 51.6, 1, "53% O 2p, 47% Cl 3p"], [11.5, 50.7, 1, "51% Cl 3p, 48% O 2p"], [12.4, 47.9, 1, "60% Cl 3p, 39% O 2p"], [14.6, 30.8, 1, "70% Cl 3p, 29% O 2p"], [15.6, 38.8, 1, "53% Cl 3p, 46% O 2p"], [15.9, 41.5, 1, "51% O 2p, 49% Cl 3p"], [16.6, 49.0, 2, "54% O 2p, 36% Cl 3p"], [17.1, 52.2, 1, "51% O 2p, 32% Cl 3p"], [24.3, 43.2, 1, "57% Cl 3s, 29% O 2s"], [25.3, 40.9, 1, "62% Cl 3s, 25% O 2s"], [32.9, 52.2, 1, "53% O 2s, 31% Cl 3s"], [34.1, 58.0, 1, "59% O 2s, 26% Cl 3s"], [525.3, 794.0, 2, "100% O 1s", "DFT's"]], "BEB_cross_section_Å²": {"12 eV": 0.0583, "15 eV": 0.381, "20 eV": 1.29, "30 eV": 2.77, "50 eV": 4.17, "70 eV": 4.59, "100 eV": 4.61, "200 eV": 3.82, "500 eV": 2.31, "1000 eV": 1.42}, "its_peak": {"eV": 85, "Å²": 4.65}, "BEB_rate_coefficient_for_Maxwellian_electrons_m³_per_s": {"kT = 2 eV": 5.7e-17, "kT = 3 eV": 5.8e-16, "kT = 5 eV": 4.5e-15, "kT = 10 eV": 2.7e-14}, "agreement": "Its first level, at 10.98 eV, is within 1% of ωB97M-V's vertical ionisation energy. Its peak is 11% above that on Hartree–Fock's levels, and its rate at kT = 3 eV is 15% above theirs."}, "in_ωB97M-V": {"dipole_moment_D": 1.32, "mean_polarisability_Å³": 3.08}, "atoms_in_ωB97X-D3(BJ)_Å": "O 0.000 0.000 0.000; Cl -1.313 0.183 0.828", "run_times": ["ωB97X-D3(BJ) relaxations of a neutral species, with its vibrations, and its single points in four functionals and with spin–orbit coupling, and its ions at that structure, its Hartree–Fock orbitals and its dipole in small fields, in PySCF (2 atoms): 48 s on 4 vCPUs (AMD EPYC).", "ωB97X-D3(BJ) single points of a neutral and its cation, with the neutral's Hartree–Fock orbitals and G0W0 levels, in PySCF (2 atoms): 12 s on 4 vCPUs (AMD EPYC)."]}